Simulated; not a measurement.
{"film": "amorphous In₂O₃", "defect": "an oxygen vacancy", "method": "Plane-wave PAW DFT in VASP 6.6.1, with the potentials In_d, Ga_d_GW, Zn, O and H, at 450 eV, in a periodic amorphous cell of about 72 metal atoms, made self-consistent at the one k-point (¼, ¼, ¼). Each run begins with a rough one in PBEsol, which in a charged cell gives a BRMIX warning, as it starts from neutral atoms. Every run is a single point at a structure that r²SCAN relaxed in our DFT code, in a cell that a learned potential had quenched. A defect's structure is a minimum from a search about one site. It needn't be the lowest there, nor its charge the stable one. The cell has one defect for about 100 O, and a uniform background cancels any charge. Its O are matched to the perfect film's by the least movement, which also names any vacant site, and a distance from the defect is from the nearest of that site and its H. r²SCAN and LAK are meta-GGAs, and HSE06 is a screened hybrid. A quadrupole coupling, as NMR sees it, is C_Q = eQV_zz/h, where V_zz is the largest principal value in size of the electric field gradient at the nucleus, with the atoms at rest and no spin. η is that tensor's asymmetry, from 0 to 1, and near 1 the sign of C_Q means little. Q is 2.85783 for ²H, −25.58 for ¹⁷O, 772 for ¹¹⁵In, 107 for ⁷¹Ga and 122 for ⁶⁷Zn, in mb (Pyykkö, Mol. Phys. 116, 1328, 2018), the last good to 8%. The cores are frozen, so their polarisation is left out. The atoms described are any H, any hydroxyl's O, the nearest metal to any H on metal and, where electrons are trapped, the nearby metal or pair of metals whose spheres gain most s electrons in r²SCAN. Beside an H, those must also match the metals that hold the electrons in our DFT code. If that leaves no O or no metal, the most changed one is added, which is that within 4 Å whose 1s level the defect moves most, up or down. In, Ga and Zn count as bonded to O within 2.65, 2.35 and 2.5 Å, and to H within 2.45, 2.2 and 2.25, and H to O within 1.3.", "film's_making": "The film is modelled by 7 cubic, periodic and stoichiometric cells of 180 atoms, with no surface and no hydrogen of their own. A learned potential cooled each from a melt, at 30 K/ps from 1,900 to 700 K, at no pressure. Most compositions were cooled more slowly, but those like this one then tend to crystallise. 5 more of this film's cells were dropped for beginning to crystallise. r²SCAN relaxed the cells to zero pressure, though a cube keeps a shear stress of about 1 GPa, and aged them: it put a vacancy (neutral, and +2) or a proton at each O, or a hydride beside each metal atom, relaxed, undid that and relaxed again, and kept any form that was over 0.04 eV lower with no O–O or metal–metal bond. A wider search can still find lower ones. A sputtered or ALD film isn't made so, and its structure may differ.", "known_errors": "Against PySCF's r²SCAN with all electrons in 11 small molecules, the gradients at In, Ga and Zn were on average 10 to 12% too small with the usual potentials, and 2 to 4% with semicore ones, which free the next s and p shells. With either they were about 4% too small at O, and 3% too large at H. In four cells of amorphous InGaZnO₄, semicore potentials raised In's by 10%, Ga's by 9% and Zn's by 4%. No value here is corrected for that. In five defects' cells with the usual potentials, a cutoff of 600 eV or four k-points moved an element's in r²SCAN by under 1% on average. No larger cell was tried, and no second code has repeated a film.", "lab_check": "Against seven measured couplings of Zn, Ga and O in crystalline oxides and hydroxides, r²SCAN's median miss was 20%, which misses our bar of 15%, LAK's 20% and HSE06's 18%. r²SCAN's were 20 to 26% too small at three Ga, 43% at the one Zn, and up to 17% too large at three O. With semicore potentials, which we tried afterwards, its median miss was 18%. We found none at In or H, or in a film.", "series": "Quadrupole couplings: oxygen vacancies in amorphous In₂O₃", "cell": {"name": "cell 2, site 161", "atoms_with_no_defect": "In72 O108", "side_Å": 13.55, "film's_density_g/cm³": 6.77}, "charge": "+2", "metals_about_the_vacant_site_in_the_perfect_film": "In4", "atoms_within_4_Å_of_the_defect_or_described_below,_by_their_numbers_in_this_cell,_xyz_in_Å": "the vacant site: 0.00 0.00 0.00; O 135: -0.76 0.77 1.41; In 62: -1.88 -0.79 0.50; In 10: 1.26 0.69 1.65; O 162: 1.74 -1.38 1.57; O 73: -0.20 -2.32 -1.51; O 81: -0.76 -2.27 1.50; In 67: 0.85 -2.73 0.20; In 43: 0.81 1.28 -2.55; O 83: 2.00 -0.32 -2.27; O 106: -3.04 0.27 -0.92; O 171: 2.61 1.77 0.59; O 138: 0.77 3.14 -1.51; O 124: -1.11 1.08 -3.33; In 47: -1.50 2.60 2.45; O 97: -3.05 -2.47 -0.41", "nuclei": [{"nucleus": "¹⁷O of atom 73", "is": "the most changed O within 4 Å", "neighbours_(and_how_many_O_each_metal_has)": "In at 2.05 Å (5 O), In at 2.09 Å (5 O), In at 2.17 Å (5 O)", "from_the_defect_Å": 2.78, "in_the_perfect_film": "In at 2.04 Å (5 O), In at 2.05 Å (5 O), In at 2.14 Å (5 O)", "moved_from_there_Å": 0.27, "in_the_perfect_film_in_r²SCAN": {"C_Q_MHz": 5.6, "η": 0.25}, "C_Q_MHz": {"r²SCAN": 3.44, "LAK": 3.09, "HSE06": 3.66}, "η": {"r²SCAN": 0.1, "LAK": 0.09, "HSE06": 0.11}}, {"nucleus": "¹¹⁵In of atom 10", "is": "the most changed metal within 4 Å", "neighbours": "O at 2.02, 2.04, 2.08 and 2.14 Å; nearest metal In at 3.33 Å", "from_the_defect_Å": 2.19, "in_the_perfect_film": "O at 2.07, 2.15, 2.17, 2.19, 2.28 and 2.40 Å; nearest metal In at 3.21 Å", "moved_from_there_Å": 0.41, "in_the_perfect_film_in_r²SCAN": {"C_Q_MHz": 161, "η": 0.99}, "C_Q_MHz": {"r²SCAN": 298, "LAK": 293, "HSE06": 319}, "η": {"r²SCAN": 0.59, "LAK": 0.59, "HSE06": 0.6}}], "other_atoms_within_4_Å": {"columns": "the atom (and its neighbours), its distance from the defect in Å, C_Q in MHz in the perfect film in r²SCAN, the same here in r²SCAN, LAK and HSE06, and η here in r²SCAN", "rows": ["O 135 (In3, was In4) 1.78 2.47 5.88 5.34 6.22 0.26", "In 62 (5 O, was 6 O) 2.10 -143 221 218 236 0.55", "O 162 (In4) 2.72 1.87 1.27 1.27 1.29 0.65", "O 81 (In4) 2.83 -1.50 -2.59 -2.43 -2.71 0.32", "In 67 (5 O) 2.86 343 300 295 314 0.47", "In 43 (4 O) 2.96 192 -291 -286 -312 0.65", "O 83 (In3) 3.04 4.96 5.36 4.91 5.63 0.55", "O 106 (In4) 3.18 -3.44 -3.37 -3.10 -3.56 0.43", "O 171 (In3) 3.21 -3.01 5.56 5.11 5.87 0.40", "O 138 (In4) 3.57 -2.62 2.99 2.74 3.10 0.70", "O 124 (In4) 3.67 2.70 3.55 3.29 3.76 0.70", "In 47 (5 O) 3.88 128 -252 -250 -269 0.43", "O 97 (In4) 3.94 2.30 -1.97 -1.85 -2.09 0.70"]}, "run_times": ["r²SCAN ground state, with core levels and field gradients, in VASP, 2 runs (179 to 180 atoms): 585 to 587 s each on 16 vCPUs (AMD EPYC, Intel Xeon).", "LAK ground state, with core levels and field gradients, in VASP (179 atoms): 811 s on 16 vCPUs (AMD EPYC).", "HSE06 ground state, with core levels and field gradients, in VASP (179 atoms): 7,158 s on 16 vCPUs (AMD EPYC)."]}